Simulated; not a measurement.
{"formula": "La5Cu6", "space_group": "Cmmm", "property": "magnetic moments under pressure", "method": {"name": "r²SCAN, from cells of slightly less and more volume with the shape and atoms relaxed, at 0 K", "program": "dft", "known_error": "In our tests of r²SCAN on three strongly magnetic metals, the net moment's fall with pressure was within 12% of the measured one in two of them, but three times too small in YFe₂, and in 29 crystals whose d ln m/d ln V was 1 or more, another meta-GGA found no magnetic order in half, and typically differed by a factor of two in the rest."}, "caution": "The crystal's structure or ground state is in some doubt; see the notes after the results.", "structure": {"cell": {"a": 4.382, "b": 30.736, "c": 3.905}, "sites": [["La", "2a", 0, 0, 0], ["La", "4i", 0, 0.386, 0], ["La", "4j", 0, 0.1966, 0.5], ["Cu", "4i", 0, 0.2725, 0], ["Cu", "4j", 0, 0.0816, 0.5], ["Cu", "4j", 0, 0.4601, 0.5]], "relaxed_in": "r²SCAN", "starting_structure": "a calculated one from the Alexandria database"}, "values": {"log_moment_slope_with_log_volume": 1.18, "hydrostatic_bulk_modulus_GPa": 49.3}, "ground_state": {"method": "r²SCAN", "program": "dft", "energy_above_hull_meV_per_atom": 16, "magnetic_order": "ferromagnetic", "kind_of_order_is_decided_in_this_method": false}, "notes_on_the_results": {"notes": ["With 2% less and more volume (steps of 0.02 in ln V), and the shape and atoms relaxed, in the same magnetic order, the pressure changes by +1.02 and −0.95 GPa, which is a bulk modulus of 49.3 GPa. Each 1% of volume changes a by 0.17%, b by 0.42% and c by 0.42%.", "The integral of the spin density's size, which is 0.16 μB per atom, changes by −2.61% when squeezed and by +2.12% when stretched, so d ln m/d ln V is 1.18. The net moment changes by −0.013 and +0.011 μB per formula unit.", "The remaining notes are on the crystal's structure and ground state.", "The magnetic order is undecided, since a rougher run with opposed spins, which are slight within the atomic spheres, ended near or below parallel spins and wasn't followed up. DFT often gives a metal weak moments that the real one lacks, so this one's may not be real."]}, "run_times": {"this_property": ["r²SCAN relaxation in a fixed cell, 6 runs (11 atoms, 336 k-points, spin-polarised): from 50 s (2 steps) to 71 s (3 steps) on 16 vCPUs, summing to 6.2 min."]}}